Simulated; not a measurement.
{"title": "Selective deposition: the packing of a layer of CF₃COOH [trifluoroacetic acid] on bare W(110)", "series": [{"series": "Selective deposition: a layer of CF₃COOH [trifluoroacetic acid] on each surface", "what_changes": "the surface"}, {"series": "Selective deposition: a layer of each inhibitor on bare W(110)", "what_changes": "the inhibitor"}], "layer": "a layer of C₂OF₃ and O from CF₃COOH, held by C–W and O–W bonds", "equation": "CF₃COOH → C₂OF₃* + O* + ½ H₂", "notation": "A star marks what is bound to the surface. The bonds to the face that are named or listed are only those of each molecule's largest fragment.", "method": {"slab": "The slab was cut from the bulk crystal, with 4 atomic layers. The lowest 2 are held at the bulk's places. Its pattern was then repeated in a wider cell. For this record DFT relaxed all but the 42 held atoms of the slab's 84 (W₈₄), in a periodic cell of 12.94 by 12.94 Å at 118° (1.48 nm²) that is 25 Å high.", "dft": "Plane-wave PAW DFT, with a cutoff of 570 eV (around which the plane waves fade out), a 2×2 mesh of k-points shifted from Γ by 0.5 and 0.5 of a step, Gaussian smearing of 0.2 eV and a dipole correction. Each gas is one molecule in a box, at the same cutoff. Structures were converged on r²SCAN+rVV10's own forces, nearly always to 0.04 eV/Å, and to 0.1 unless a doubt says otherwise, by our optimiser, in which a learned potential only chooses the next point. Each energy is then a single point with a search for lower electronic states, magnetic ones included. The values in optB88-vdW, rev-vdW-DF2 and RPBE are such single points on r²SCAN+rVV10's structures, and not those methods' own minima or saddles. RPBE has no dispersion term, so can put a state that dispersion binds, as it does a large adsorbed molecule, far too high.", "form": "Its form is the product of a first reaction on the clean face: scission of its O–H bond, in whose relaxed product other bonds changed too (C–O parted). Our rule on r²SCAN+rVV10's rates picked it as the likeliest to last, of the forms that were calculated. The hydrogen that it leaves on the face is taken to go as H₂, with no barrier calculated. The fragment may well go on to lose more, which this layer leaves out.", "search": "Molecules were added one at a time, from 597 starts in all, which the potential PET-MAD (PET-MAD-S 1.6, learned from r²SCAN without spin), with D3(BJ) added, relaxed and ranked. The molecules could change their sites, and evenly spaced starts were tried too. The best were also annealed from 450 K with a second learned potential. At each listed coverage DFT took a few steps from the best few of each search, and relaxed the lowest. A lower packing may exist.", "lower_forms": "In r²SCAN+rVV10, a start from the packing of an inhibitor with other tails found the cell with 3 molecules 0.33 eV lower, the cell with 4 molecules 0.57 eV lower and the cell with 5 molecules 0.08 eV lower. DFT relaxed each such form, in which molecules or protons have moved, and perhaps some of the face's own atoms and bonds. The energies below are the lowest forms', but the structures, their other properties and the run times are the first search's. The energy of taking one molecule from the full layer, or of filling its hole, doesn't use that other inhibitor's packing."}, "known_errors": ["This method's transition states missed our check against measurements: r²SCAN+rVV10 put 18 of 19, mostly of small molecules on silicon and metals, lower against the gas than experiments do, and was off by 0.38 eV on average (76% of their mean size, or 3.7 decades in a rate at 250 °C), and rev-vdW-DF2 by 0.30 eV (59%). A second check judged r²SCAN+rVV10's mean errors by pass marks that we fixed beforehand. Its measurements are mostly of small molecules, and its desorptions mostly of weakly bound ones, near 200 K. The 55 free-energy barriers to desorption from metals were 22% off, mostly too high, which passes, but is no better than guessing one value for all (rev-vdW-DF2 was 30% off, mostly too low, and misses). Without Au and Ag r²SCAN+rVV10's error is 32%, which would miss. The 31 on bare oxides and graphite were 18% off, which passes (rev-vdW-DF2 was 29% off, and misses). The 20 prefactors of desorption were 1.5 decades off, mostly too high, which only just passes, but is no better than guessing one value for all. The 16 free-energy barriers to a first reaction on metals were 26% off, mostly too low, which misses (rev-vdW-DF2 was 26% off, mostly too low, and misses). The 14 free-energy barriers to a layer's decomposition on metals were 51% off, mostly too high, which misses, and is no better than guessing one value for all (rev-vdW-DF2 was 50% off, and misses). The worst was four times too high, in a perfect layer that left its fragments no free site, and 3 more layers gave no value. The 10 chances that a precursor reacts at a collision were 4.2 decades off, too high in 8, which misses, and is no better than guessing one value for all (rev-vdW-DF2 was 4.0 decades off, too high in 8, and misses). About half of those references are our estimates from the dose that saturates a face, whereas the calculation is for its best site. The 12 chances that H₂ or CH₄ reacts at a collision with a metal were 1.6 decades off, too high in 12, which passes (rev-vdW-DF2 was 1.0 decades off, too high in 10, and passes). The 43 full layers' densities were 27% off, which misses. On metals the outcome was right for 42 of 43 molecules that react on heating, and 18 of 27 that leave whole, which misses. Another 5 of its slowest cases hadn't ended. No rate was checked for a precursor of Mo, Ru or Hf, on a native oxide, or for any precursor on a layer.", "Of 30 random early layers that were searched again, twice as hard and from another seed, 28 (nine on conductors) were compared in r²SCAN+rVV10, as the other two had since been given another form. The full layer's count changed in 10 (36%), by one molecule in seven and by two in three, so its density is rough. At the same coverage the mean energy of adding moved by 0.05 eV on average (4% of its mean size), either way. The first molecule's moved by over 0.1 eV in five, and by 0.69 eV (32%) at most.", "Every molecule takes one form, that of the first on the clean face, and counts only if it lies about as close to the face as that. Later reactions, such as further bonds to the face or cross-links, are left out, as are the barriers to adding each molecule. The cell holds a whole number of molecules, so the density comes in steps of 0.67 per nm². A real layer has disorder and gaps that so small a cell can't show.", "Energies are electronic ones, extrapolated to no smearing, with no zero-point, thermal or entropy terms and no spin–orbit coupling. They hold for this slab and coverage, and the slab's size wasn't varied for this case.", "These are calculated steps on ideal slabs, and no forecast of whether or where a film grows, even where the methods agree. A rule that we built on such steps called 22 of 50 published cases of selective deposition rightly (44%), where always saying “no selectivity” gets 25."], "doubts": ["Some of these results are doubtful; see the notes after them."], "coverages": {"about": "An energy of adding is the equation's, for each molecule that was added since the row before, and is negative where that is favourable. Heights are those of each molecule's top atom above the clean face's four highest heavy atoms. The hidden share and the widest opening (a circle's diameter) are of the molecules' van der Waals spheres, seen from straight above. The spacing is the mean distance to the nearest molecule's foot. Charges are Bader's, for each molecule's largest fragment. All but the energies are r²SCAN+rVV10's.", "in_order": [{"molecules": 0, "per_nm2": 0.0, "dipole_e_Å": 0.07, "work_function_eV": 4.96}, {"molecules": 1, "per_nm2": 0.7, "energy_of_adding_eV": {"r²SCAN+rVV10": -4.53, "rev-vdW-DF2": -4.06, "optB88-vdW": -4.12, "RPBE": -2.71}, "bonds_to_the_face": {"O–W": {"for_each_molecule": 2.0, "mean_Å": 2.1}, "C–W": {"for_each_molecule": 3.0, "mean_Å": 2.28}}, "heights_Å": [3.7], "spacing_Å": 12.9, "hidden_share": 0.19, "widest_opening_Å": 8.8, "charge_e": -1.49, "dipole_e_Å": -0.04, "work_function_eV": 5.1}, {"molecules": 2, "per_nm2": 1.3, "bonds_to_the_face": {"O–W": {"for_each_molecule": 2.0, "mean_Å": 2.1}, "C–W": {"for_each_molecule": 3.0, "mean_Å": 2.28}}, "heights_Å": [3.7, 3.8], "spacing_Å": 6.5, "hidden_share": 0.37, "widest_opening_Å": 6.4, "charge_e": -1.48, "dipole_e_Å": -0.25, "work_function_eV": 5.35}, {"molecules": 3, "per_nm2": 2.0, "bonds_to_the_face": {"O–W": {"for_each_molecule": 2.0, "mean_Å": 2.1}, "C–W": {"for_each_molecule": 3.0, "mean_Å": 2.29}}, "heights_Å": [3.7, 3.7, 3.8], "spacing_Å": 5.5, "hidden_share": 0.55, "widest_opening_Å": 4.2, "charge_e": -1.45, "dipole_e_Å": -0.45, "work_function_eV": 5.6}, {"molecules": 4, "per_nm2": 2.7, "bonds_to_the_face": {"O–W": {"for_each_molecule": 2.0, "mean_Å": 2.11}, "C–W": {"for_each_molecule": 3.0, "mean_Å": 2.29}, "F–W": {"for_each_molecule": 0.2, "mean_Å": 2.48}}, "heights_Å": [3.7, 3.7, 3.8, 3.9], "spacing_Å": 4.4, "hidden_share": 0.7, "widest_opening_Å": 2.7, "charge_e": -1.39, "dipole_e_Å": -0.5, "work_function_eV": 5.65}, {"molecules": 5, "per_nm2": 3.4, "is": "the full layer", "bonds_to_the_face": {"O–W": {"for_each_molecule": 2.0, "mean_Å": 2.1}, "C–W": {"for_each_molecule": 3.0, "mean_Å": 2.27}}, "heights_Å": [3.7, 3.7, 3.8, 3.8, 3.9], "spacing_Å": 3.6, "hidden_share": 0.82, "widest_opening_Å": 2.6, "charge_e": -1.36, "dipole_e_Å": -0.77, "work_function_eV": 5.98}, {"molecules": 6, "per_nm2": 4.0, "is": "one more than the full layer", "bonds_to_the_face": {"O–W": {"for_each_molecule": 2.0, "mean_Å": 2.1}, "C–W": {"for_each_molecule": 2.8, "mean_Å": 2.26}}, "heights_Å": [3.7, 3.7, 3.7, 3.8, 3.9, 4.0], "spacing_Å": 3.4, "hidden_share": 0.94, "widest_opening_Å": 1.1, "charge_e": -1.27, "dipole_e_Å": -0.89, "work_function_eV": 6.13}]}, "full_layer": {"criterion": "By our own criterion the layer is full once further molecules would each gain over 2.0 eV less than the first, on average. That is, roughly and within bounds of our own, how much more weakly a molecule could bind and still be taken up and stay at 200 °C.", "molecules": 5, "per_nm2": 3.4, "count_by_each_method_among_the_listed_coverages": {"r²SCAN+rVV10": 5, "rev-vdW-DF2": 5, "optB88-vdW": 5, "RPBE": 5}}, "values": [{"quantity": "the energy of adding the first molecule", "eV": {"r²SCAN+rVV10": -4.53, "rev-vdW-DF2": -4.06, "optB88-vdW": -4.12, "RPBE": -2.71}, "agreement": "The slab's 3 methods with dispersion agree on the sign, and span 0.47 eV, or 10% of r²SCAN+rVV10's value. RPBE, without dispersion, has the same sign as r²SCAN+rVV10."}, {"quantity": "the mean energy of adding a molecule, up to the full layer", "eV": {"r²SCAN+rVV10": -4.21, "rev-vdW-DF2": -3.76, "optB88-vdW": -3.84, "RPBE": -2.3}, "agreement": "The slab's 3 methods with dispersion agree on the sign, and span 0.45 eV, or 11% of r²SCAN+rVV10's value. RPBE, without dispersion, has the same sign as r²SCAN+rVV10."}], "notes": ["On a 3×3 mesh of k-points, r²SCAN+rVV10 moves the first molecule's energy by -0.04 eV (1%).", "On a 3×3 mesh of k-points, r²SCAN+rVV10 moves the full layer's mean energy by +0.00 eV (0%)."], "structure": {"about": "The full layer as r²SCAN+rVV10 relaxed it, in Å, without the hydrogens on carbon. The vacuum lies along +z.", "cell_in_the_plane": [[12.94, 0.0], [-5.99, 11.47]], "molecules": ["O 6.23 5.05 14.20; C 6.06 3.63 14.22; C 5.74 3.16 15.64; F 6.70 2.38 16.14; F 5.56 4.19 16.47; F 4.60 2.43 15.66; O -3.89 5.81 13.83", "O 8.37 9.67 14.19; C 8.46 11.12 14.13; C 8.78 11.61 15.52; F 9.80 10.94 16.07; F 9.14 12.92 15.45; F 7.74 11.52 16.35; O 2.71 10.61 13.91", "O 1.00 3.61 14.19; C 0.96 5.06 14.17; C 1.20 5.52 15.59; F 1.03 6.84 15.71; F 0.35 4.92 16.43; F 2.45 5.22 16.02; O 2.89 7.83 13.84", "O 9.03 1.56 14.30; C 9.03 2.98 14.24; C 9.41 3.55 15.61; F 10.57 4.28 15.53; F 8.48 4.39 16.09; F 9.62 2.60 16.51; O 0.19 9.46 13.85", "O 5.71 10.57 14.25; C 5.63 9.14 14.17; C 5.35 8.62 15.56; F 6.41 8.80 16.37; F 4.30 9.21 16.14; F 5.10 7.29 15.51; O 6.04 0.78 13.89"], "atoms_of_the_face_that_they_are_bonded_to": "W 2.39 3.78 12.70; W 2.12 6.44 12.64; W -0.62 8.13 12.59; W -0.74 10.89 12.68; W 5.03 2.17 12.73; W 4.84 4.87 12.69; W 4.58 7.70 12.69; W 1.89 9.23 12.71; W 7.81 0.60 12.79; W 7.55 3.27 12.69; W 7.35 6.13 12.72; W 4.37 10.49 12.71; W 10.29 1.77 12.70; W 10.08 4.38 12.72; W -3.06 7.12 12.56; W 7.15 8.65 12.73; W -0.09 0.13 12.76; W -0.19 2.69 12.67; W -0.41 5.51 12.62; W -3.24 9.82 12.67; W 2.57 1.01 12.62"}, "notes_on_the_results": {"doubts": ["A lone molecule's first product reacted further as DFT relaxed it, and the layer is of what it became. In a crowded layer that might not happen."]}, "run_times": ["search for a layer's packing with the learned potential PET-MAD and D3(BJ), 9 runs (91 to 147 atoms): 190 to 625 s each on 32 vCPUs (AMD EPYC, Intel Xeon).", "r²SCAN+rVV10 relaxation, with the learned potential PET-MAD choosing the steps, 3 runs (84 to 112 atoms): 92 to 697 s each on 16 vCPUs (AMD EPYC, Intel Xeon).", "r²SCAN+rVV10 single point, with a search for lower electronic states, 13 runs (84 to 140 atoms): 765 to 1,945 s each on 16 vCPUs (AMD EPYC, Intel Xeon).", "anneals by molecular dynamics, and relaxations with a learned potential, and not DFT, 8 runs (91 to 140 atoms): 114 to 179 s each on one shared H100.", "r²SCAN+rVV10 start of a relaxation, with the learned potential PET-MAD choosing the steps, 40 runs (91 to 140 atoms): 135 to 1,141 s each on 16 vCPUs (AMD EPYC, Intel Xeon).", "r²SCAN+rVV10 relaxation of a molecule in the DFT code, with the learned potential PET-MAD choosing the steps, 2 runs (2 to 8 atoms): 24 to 36 s each on 8 vCPUs (AMD EPYC, Intel Xeon).", "r²SCAN+rVV10 single point of a molecule in the DFT code, with a search for lower electronic states, 2 runs (2 to 8 atoms): 29 to 43 s each on 8 vCPUs (AMD EPYC, Intel Xeon).", "search for a layer's weakest molecule with the learned potential PET-MAD and D3(BJ) (119 atoms): 41 s on 16 vCPUs (Intel Xeon).", "rev-vdW-DF2 single point, with a search for lower electronic states, 7 runs (84 to 126 atoms): 355 to 662 s each on 16 vCPUs (AMD EPYC, Intel Xeon).", "optB88-vdW single point, with a search for lower electronic states, 7 runs (84 to 126 atoms): 352 to 727 s each on 16 vCPUs (AMD EPYC, Intel Xeon).", "RPBE single point, with a search for lower electronic states, 7 runs (84 to 126 atoms): 577 to 1,979 s each on 16 vCPUs (AMD EPYC, Intel Xeon).", "rev-vdW-DF2 single point of a molecule in the DFT code, with a search for lower electronic states, 2 runs (2 to 8 atoms): 18 to 44 s each on 8 vCPUs (AMD EPYC, Intel Xeon).", "optB88-vdW single point of a molecule in the DFT code, with a search for lower electronic states, 2 runs (2 to 8 atoms): 18 to 43 s each on 8 vCPUs (AMD EPYC, Intel Xeon).", "RPBE single point of a molecule in the DFT code, with a search for lower electronic states, 2 runs (2 to 8 atoms): 11 to 14 s each on 8 vCPUs (AMD EPYC, Intel Xeon).", "r²SCAN+rVV10 single point, with a search for lower electronic states (119 atoms): 1,038 s on 32 vCPUs (AMD EPYC)."]}